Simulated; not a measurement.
{"formula": "YRuF6", "space_group": "C2/m", "property": "phonon spectrum", "method": {"name": "harmonic phonons by finite displacements in r²SCAN", "program": "Our DFT code for the forces and phonopy 4.13 for the interpolation, with our own scripts for the force constants and sums", "known_error": "In our tests of r²SCAN, 11 of 136 crystals with a measured structure had an imaginary mode, and in 7 crystals whose lowest mode was at 20i to 73i cm⁻¹, VASP's lay within 9 cm⁻¹ of it."}, "notes": ["The force constants are from frozen waves at 6 distinct wavevectors, on a superlattice that is at least 11 Å across.", "In its magnetic state the force constants repeat in a cell 2 times the primitive one, in which modes are counted.", "The LO–TO splitting is from Born charges and ε∞ found by perturbation theory in our DFT code with PBEsol+U, on the crystal as relaxed in PBEsol+U, with a U of 3.5 eV on Ru, so the longitudinal modes and the highest frequency are less sure than the rest.", "The modes are counted in a larger cell than the crystal's primitive one, and each wave holds several of the crystal's own. So Γ, the zone's boundary and a wave that doubles the cell are here the larger cell's, and no frequency counts as the crystal's value at one of those.", "A negative frequency is an imaginary one.", "Wavevectors q are in the reciprocal axes of the conventional cell.", "The remaining notes are on the crystal's structure and ground state.", "r²SCAN can choose the wrong magnetic order, or give one to a crystal that really has none."], "caution": "Some of these results are doubtful; see the notes after them.", "structure": {"cell": {"a": 9.781, "b": 5.869, "c": 5.658, "beta": 124.69}, "sites": [["Y", "2a", 0, 0, 0], ["Ru", "2d", 0, 0.5, 0.5], ["F", "4i", 0.2587, 0, 0.1564], ["F", "8j", 0.0505, 0.2619, 0.314]], "relaxed_in": "r²SCAN", "starting_structure": "a calculated one from the Alexandria database"}, "values": {"has_imaginary_modes": true, "most_imaginary_frequency_cm-1": -27, "most_imaginary_at": "Γ, in the larger cell", "highest_frequency_cm-1": 642, "dispersion_in_the_larger_cell_cm-1": {"(ζ, 0, 0)": {"ζ = 0": [-27, 0, 0, 0, 53, 66, 92, 94, 109, 115, 134, 138, 138, 149, 167, 172, 172, 183, 187, 194, 208, 208, 210, 212, 217, 226, 227, 231, 235, 264, 268, 277, 295, 303, 314, 332, 502, 504, 514, 519, 522, 530, 534, 539, 618, 627, 628, 636], "ζ = 1/12*": [-27, 13, 15, 18, 53, 65, 92, 94, 108, 114, 134, 137, 140, 147, 167, 172, 173, 183, 187, 194, 206, 209, 209, 212, 217, 226, 229, 231, 233, 264, 266, 279, 296, 304, 316, 330, 502, 504, 512, 518, 521, 530, 535, 539, 618, 625, 629, 636], "ζ = 1/2*": [-26, 21, 49, 56, 61, 83, 88, 92, 100, 106, 130, 131, 146, 160, 163, 173, 173, 181, 184, 193, 194, 202, 206, 209, 216, 217, 219, 225, 239, 255, 265, 288, 306, 306, 321, 341, 490, 511, 511, 513, 516, 525, 532, 542, 613, 615, 628, 642], "ζ = 1": [-26, 48, 49, 50, 70, 80, 89, 106, 112, 119, 120, 142, 150, 155, 156, 167, 169, 175, 175, 185, 195, 195, 203, 209, 210, 211, 221, 221, 223, 272, 276, 288, 308, 313, 313, 356, 493, 506, 510, 511, 522, 522, 528, 535, 585, 629, 632, 634]}, "(0, ζ, 0)": {"ζ = 0": [-27, 0, 0, 0, 53, 66, 92, 94, 109, 115, 134, 138, 138, 149, 167, 167, 172, 183, 194, 195, 208, 210, 211, 212, 224, 226, 227, 231, 235, 264, 268, 277, 300, 304, 314, 325, 488, 504, 514, 519, 522, 530, 534, 539, 627, 628, 636, 641], "ζ = 1/2*": [30, 55, 77, 81, 84, 92, 102, 105, 110, 110, 116, 132, 147, 160, 164, 165, 166, 175, 179, 186, 192, 197, 197, 199, 211, 217, 220, 230, 237, 255, 276, 280, 309, 316, 320, 339, 491, 508, 510, 516, 518, 520, 531, 535, 613, 617, 626, 634], "ζ = 1": [-26, 48, 49, 50, 70, 80, 89, 106, 112, 119, 120, 142, 150, 155, 156, 167, 169, 175, 175, 185, 195, 195, 203, 209, 210, 211, 221, 221, 223, 272, 276, 288, 308, 313, 313, 356, 493, 506, 510, 511, 522, 522, 528, 535, 585, 629, 632, 634]}, "(0, 0, ζ)": {"ζ = 0": [-27, 0, 0, 0, 53, 66, 92, 94, 109, 115, 134, 138, 138, 149, 167, 167, 172, 183, 194, 207, 208, 208, 210, 211, 212, 226, 227, 231, 235, 264, 268, 277, 295, 310, 314, 325, 495, 502, 514, 519, 522, 530, 534, 539, 627, 628, 628, 636], "ζ = 1/8*": [-14, 22, 29, 36, 47, 59, 84, 94, 98, 102, 135, 143, 147, 155, 168, 171, 173, 178, 193, 198, 203, 211, 212, 217, 218, 219, 229, 230, 234, 255, 272, 288, 292, 307, 316, 324, 497, 503, 510, 513, 526, 532, 533, 539, 623, 626, 631, 635], "ζ = 1/4": [32, 32, 43, 43, 58, 58, 70, 70, 98, 98, 137, 137, 164, 164, 171, 171, 172, 172, 190, 190, 207, 207, 213, 213, 225, 225, 228, 228, 239, 239, 284, 284, 300, 300, 320, 320, 503, 503, 507, 507, 531, 531, 536, 536, 623, 623, 633, 633]}}, "density_of_states": {"bin_width_cm-1": 40, "percent_of_modes": [2, 9, 10, 9, 16, 14, 3, 8, 3, 0, 0, 0, 10, 7, 0, 8, 0], "percent_imaginary": 0.3}, "mean_frequency_cm-1": null, "zero_point_energy_meV_per_atom": null, "vibrational_entropy_J_per_K_mol_atoms": null, "isochoric_heat_capacity_J_per_K_mol_atoms": null}, "ground_state": {"method": "r²SCAN", "program": "our DFT code", "energy_above_hull_meV_per_atom": 84, "magnetic_order": "antiferromagnetic", "kind_of_order_is_decided_in_this_method": false}, "notes_on_the_results": {"notes": ["There are imaginary modes at 2 of the 6 wavevectors that were calculated. The lowest calculated mode is 27i cm⁻¹ at Γ. It has 100% of its kinetic energy on F. F moves furthest. So the crystal would distort at 0 K, unless zero-point motion prevents it. Heat can make such a structure stable, which harmonic phonons can't show.", "At Γ the optical modes are at 27i, 53, 66, 92, 94, 109, 115, 134, 138, 138, 149, 167, 167, 172, 183, 183, 194, 208, 208, 210, 211, 212, 226, 227, 231, 235, 264, 268, 277, 295, 300, 314, 325, 488, 502, 504, 514, 519, 522, 530, 534, 539, 627, 628 and 636 cm⁻¹. That is without the field of a longitudinal wave, with which the highest is 641 cm⁻¹.", "On the zone's boundary, where a wave doubles the cell, the lowest mode at each point is 26i cm⁻¹ at q = (1, 0, −1/2), 32 cm⁻¹ at q = (0, 0, 1/4), 39 cm⁻¹ at q = (1, 0, −1/4), 48 cm⁻¹ at q = (1/2, 1/2, 0) and 64 cm⁻¹ at q = (1/2, 1/2, −1/4).", "The sums over the modes don't count as values, since they need every mode to be real. With every imaginary mode, which is 0.3% of all, taken as a real one of the same size, the sums over the zone give a mean frequency of 271 cm⁻¹, a zero-point energy of 50.4 meV per atom, and at 298 K an entropy of 26.6 and a heat capacity of 21.0 J/(K·mol of atoms). The lowest gap in the spectrum runs from 356 to 488 cm⁻¹.", "The forces are those of its calculated antiferromagnetic order at 0 K.", "The dispersion's lines are in the reciprocal axes of the conventional cell, and run from Γ up to the wave that doubles the cell in which modes are counted, so each point also has the modes that are folded onto it. A point with * is interpolated, which is least sure for the lowest branches, and can make a real mode imaginary. At ζ = 0 the longitudinal modes have their shift for that direction.", "The remaining notes are on the crystal's structure and ground state.", "The crystal's relaxation began in space group Fm-3m with 8 atoms in the primitive cell, and didn't keep that symmetry.", "The magnetic order is undecided, since the lowest states are too close to rank with confidence.", "The gap depends on the order: in r²SCAN and on the same k-points, another state, with a net moment of 1.0 μB per formula unit, has a gap that is 0.08 eV narrower.", "Without a U, the gap in r²SCAN of a compound with moments on an open d shell can be several times too narrow.", "The ground state leaves out spin–orbit coupling, which is strong on Ru, and can change or remove the moments, and with them the order and any gap."]}, "run_times": {"this_property": ["Our DFT code, r²SCAN single point, 128 runs (spin-polarised): from 97 s (32 atoms, 120 k-points) to 11 min (64 atoms, 60 k-points) on 16 vCPUs, summing to 14 h.", "Our DFT code, PBEsol+U single point, 2 runs (32 atoms, 16 k-points, spin-polarised): 25 to 36 s each on 4 vCPUs (AMD EPYC).", "Our DFT code, PBEsol+U single point (32 atoms, 80 k-points, spin-polarised): 33 s on 16 vCPUs (AMD EPYC).", "Our DFT code, PBEsol+U search for the lowest filling of the orbitals (32 atoms, 6 k-points, spin-polarised, light settings): 2.7 min on 4 vCPUs (AMD EPYC).", "Our DFT code, PBEsol+U relaxation (32 atoms, 16 k-points, spin-polarised, 8 steps): 27 s on 16 vCPUs (AMD EPYC).", "Our DFT code, PBEsol+U single point with band energies, 2 runs (32 atoms, 80 k-points, spin-polarised): 30 s (bands at 20 k-points) and 51 s (bands at 63 k-points) on 16 vCPUs (AMD EPYC).", "Our DFT code, PBEsol+U DFPT permittivity and Born charges with their ground state (32 atoms, 36 k-points, 48-point k-mesh for the field's response in a reduced basis, spin-polarised): 9.3 min on 16 vCPUs (AMD EPYC).", "phonopy, phonon spectrum and thermal properties from given force constants (16 atoms): 6 s on 4 vCPUs (AMD EPYC).", "phonopy, phonon density of states from given force constants (16 atoms): 3 s on 4 vCPUs (AMD EPYC).", "phonopy, phonon dispersion from given force constants (16 atoms): 1 s on 4 vCPUs (AMD EPYC).", "Together these used 222 vCPU-hours."]}}